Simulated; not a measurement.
{"formula": "Ba2Au2Sb", "space_group": "C2/m", "property": "Bader charges", "method": {"name": "r²SCAN+rVV10, with Bader's analysis of the density", "program": "our DFT code", "known_error": "In our tests on over 100 crystals, our DFT code's and VASP's mean charges of an element differed by 0.01 e in the median, and by about 0.3 e at most, in perchlorates, where our DFT code's match a calculation with all the electrons."}, "notes": ["Sites are numbered by element in the order of the structure's list, and are given only where an element's atoms differ by 0.05 e or more.", "A Bader charge is not an oxidation state: in a salt it's usually smaller, and in an alloy it also counts how the atoms share the space.", "Our own script averages the atoms' charges, and gives any maximum of the density on a bond between two like atoms of a non-metal or metalloid to those atoms.", "Electrons between the atoms, as in an electride, count as an atom's unless the density has a maximum there.", "The values leave out spin–orbit coupling."], "values": {"mean_charges_e": {"Ba": 1.31, "Au": -0.92, "Sb": -0.77}, "charges_of_unlike_sites_e": {"Au1": -0.79, "Au2": -1.06}, "mean_basin_volumes_Å3": {"Ba": 28.7, "Au": 34.1, "Sb": 36.0}}, "structure": {"cell": {"a": 12.198, "b": 4.697, "c": 12.803, "beta": 118.35}, "sites": [["Ba", "4i", 0.0931, 0, 0.3979], ["Ba", "4i", 0.3093, 0, 0.8657], ["Au", "4i", 0.0375, 0, 0.914], ["Au", "4i", 0.3728, 0, 0.3928], ["Sb", "4i", 0.4259, 0, 0.1822]], "relaxed_in": "r²SCAN+rVV10", "starting_structure": "a calculated one from the Alexandria database"}, "ground_state": {"method": "r²SCAN+rVV10", "program": "our DFT code", "energy_above_hull_meV_per_atom": 108, "magnetic_order": "none"}, "run_times": {"this_property": ["Our DFT code, r²SCAN+rVV10 single point with Bader charges (10 atoms, 384 k-points): 19 s on 16 vCPUs (AMD EPYC)."]}}